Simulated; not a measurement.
{"formula": "Sm2O2(CN2)", "space_group": "P-3m1", "property": "doping limits", "method": {"name": "r²SCAN supercells of the charged native defects, at one k-point, corrected for their size, and set against HSE06's band edges", "program": "VASP 6.6.1, with our DFT code for the band edges and the permittivity, and pydefect 0.10.1 for the correction", "known_error": "Where two crystals' limits differed by 0.75 eV or more, the one with the lower value had reached the higher measured carrier density in 26 of 26 p-type pairs, mostly against three oxides, and 36 of 47 n-type ones, and in wide gaps the limits can be too hopeful by 0.7 eV or more."}, "notes": ["The limits are from vacancies of Sm, C, O and N; the vacancy of a whole CN₂ ion; interstitial Sm, C, O and N; the antisites O on N, O on Sm, O on C, N on Sm, N on C, Sm on O, Sm on N, C on O, N on O and C on N. Net charges are in brackets, with any spin. With its electrons paired, each is taken at its usual charges, or, if it has none, at growing charges of both signs, up to one that is too great for it, and beyond 4 only as far as its ions' full charges lead. Unpaired electrons are tried where one of those states has a level for them. A listed state needn't be the defect's stable one anywhere in the gap, and at a high charge may include carriers that the host traps beside it. No molecular ion was calculated as an interstitial. The supercell has 63 atoms, and its images lie 10.6 Å apart. There, at one mean-value k-point, away from Γ, VASP relaxed 145 defect structures with PBEsol, and then, with r²SCAN, each defect's best at each charge that it held. A relaxation stops, often at its first step in the second functional, once it is predicted to gain under 4 meV more in the first or 8 meV in the second, and that gain is counted. One that runs out of steps may have up to 50 meV left. The size correction (after Kumagai and Oba) uses a static permittivity of 10.5 to 12.1 by axis.", "A limit is the Fermi level at which the first of these native defects costs nothing, and says nothing of whether a dopant dissolves or is shallow.", "The remaining notes are on the crystal's structure and ground state.", "Sm is calculated as trivalent, with its 4f electrons held in the core, so their moment and levels are left out. Its PAW file is pslibrary's, regenerated with an added f projector that was set by agreement with VASP.", "Sm's empty 4f level may really lie below the conduction band, and narrow the gap.", "The gap in r²SCAN is usually too narrow, unless a real 4f level lies inside it."], "caution": "Some of these results are doubtful; see the notes after them.", "structure": {"cell": {"a": 3.828, "c": 8.269}, "sites": [["Sm", "2d", "1/3", "2/3", 0.3207], ["C", "1a", 0, 0, 0], ["O", "2d", "1/3", "2/3", 0.6031], ["N", "2c", 0, 0, 0.1485]], "relaxed_in": "r²SCAN", "starting_structure": "a calculated one from the Materials Project"}, "values": {"host_band_gap_eV": 5.05, "p_type_limit_above_valence_band_eV": 1.88, "n_type_limit_below_conduction_band_eV": 1.24, "growth_for_these_limits": "the best for each doping"}, "ground_state": {"method": "r²SCAN", "program": "our DFT code", "energy_above_hull_meV_per_atom": 0, "magnetic_order_without_4f_moments": "none"}, "notes_on_the_results": {"notes": ["Aligned by the mean electrostatic potential, HSE06's valence-band top lies 0.54 eV below r²SCAN's, and its conduction-band bottom 0.29 eV above r²SCAN's, whose gap is 4.22 eV with the supercell's settings. The 4f electrons of Sm are held in the core, so any band edge, level or trapping that they would bring is left out. The chemical potentials are bounded by the crystal's competing phases, calculated in our DFT code with r²SCAN at 0 K, and by N₂ and O₂ at 1000 K and 1 bar, with free energies from CODATA and the NIST-JANAF tables. Any lower form of its own formula is ignored.", "p-type limit: 1.88 eV, counted from the valence-band top into the gap. With the Fermi level there, the O vacancy (2+) costs nothing. This is in the growth that favours p-type doping most, with chemical potentials, counted from the elements at 0 K, of −2.79 eV for Sm, 0.00 eV for C, −4.36 eV for O and −1.03 eV for N, in equilibrium with elemental C, N₂ gas at 1000 K and 1 bar and solid Sm₂O₃ from the Materials Project.", "In that growth, with the Fermi level at the valence-band top, the formation energies, in the order in which the donors would pin it, are −3.77 eV for the O vacancy (2+), −3.17 eV for the CN₂ vacancy (2+), −1.41 eV for the N vacancy (+), −1.13 eV for the O vacancy (+, spin 1/2), −3.03 eV for interstitial Sm (3+), −3.49 eV for C on O (4+), −3.13 eV for Sm on N (4+), −3.56 eV for Sm on O (5+), −2.80 eV for Sm on O (4+, spin 1/2), −1.65 eV for Sm on O (3+), −1.63 eV for Sm on N (3+, spin 1/2), −0.51 eV for the CN₂ vacancy (+, spin 1/2), −1.51 eV for C on O (3+, spin 1/2), −1.47 eV for interstitial C (4+), −0.29 eV for O on N (+), −0.31 eV for interstitial Sm (2+, spin 1/2), 0.57 eV for interstitial C (3+, spin 1/2), 0.89 eV for Sm on N (2+), 1.09 eV for Sm on O (2+, spin 1/2), 1.12 eV for C on O (2+), 0.66 eV for N on C (+), 2.31 eV for interstitial N (3+), 2.62 eV for interstitial N (2+, spin 1/2), 3.19 eV for C on O (+, spin 1/2), 3.68 eV for interstitial N (+), 7.78 eV for O on C (2+), 4.12 eV for Sm on N (+, spin 1/2), 8.58 eV for N on Sm (2+), 4.31 eV for Sm on O (+), 7.70 eV for O on C (+, spin 1/2), 9.74 eV for N on Sm (+, spin 1/2) and 14.47 eV for O on Sm (+, spin 1). Where a defect costs more at a greater charge, by these energies it never takes that charge with the Fermi level in the gap. For a lower form of interstitial C (4+) and C on O (6+) there is only a rough estimate from PBEsol, by which each would pin the Fermi level later. Around the O vacancy (2+), its 4 nearest Sm (at first 2.30 to 2.34 Å away) move about 0.2 Å outwards, and its 3 nearest O (at first 2.79 Å away) move about 0.25 Å inwards.", "n-type limit: 1.24 eV, counted from the conduction-band bottom into the gap. With the Fermi level there, N on O (−) costs nothing. This is in the same growth.", "In that growth, with the Fermi level at the conduction-band bottom, the formation energies, in the order in which the acceptors would pin it, are −1.24 eV for N on O (−), −0.98 eV for interstitial O (2−), −1.25 eV for interstitial N (3−), −1.15 eV for the Sm vacancy (3−), −0.25 eV for C on N (−), −0.70 eV for the C vacancy (4−), −0.44 eV for O on Sm (5−), 0.24 eV for interstitial N (2−, spin 1/2), 0.71 eV for the C vacancy (3−, spin 1/2), 0.61 eV for C on O (2−), 1.74 eV for N on Sm (4−), 1.77 eV for O on Sm (4−, spin 1/2), 1.98 eV for O on C (4−), 2.16 eV for the N vacancy (4−, spin 1/2), 1.68 eV for the N vacancy (3−), 1.86 eV for the N vacancy (2−, spin 1/2), 3.21 eV for O on C (3−, spin 1/2), 3.81 eV for N on Sm (3−, spin 1/2), 6.40 eV for Sm on N (5−, spin 1/2), 4.21 eV for O on Sm (3−), 5.82 eV for Sm on N (4−), 3.20 eV for the Sm vacancy (2−, spin 1/2), 5.56 eV for Sm on N (3−, spin 1/2), 2.08 eV for interstitial N (−), 2.16 eV for the N vacancy (−, spin 1), 2.22 eV for interstitial O (−, spin 1/2), 4.86 eV for O on C (2−), 2.51 eV for C on O (−, spin 1/2), 5.85 eV for N on Sm (2−), 5.97 eV for Sm on N (2−), 6.86 eV for Sm on O (2−, spin 1/2), 7.34 eV for O on Sm (2−, spin 1/2), 6.25 eV for O on C (−, spin 1/2), 6.58 eV for Sm on N (−, spin 1/2), 7.23 eV for Sm on O (−), 7.66 eV for N on Sm (−, spin 1/2) and 10.86 eV for O on Sm (−). Where a defect costs more at a greater charge, by these energies it never takes that charge with the Fermi level in the gap. For O on C (6−), N on Sm (6−) and Sm on O (3−) there is only a rough estimate from PBEsol, by which each would pin the Fermi level later. N on O (−) has 4 Sm at 2.26 Å and 3 O at 2.85 Å, where O had 4 Sm at 2.30 to 2.34 Å and 3 O at 2.79 Å.", "HSE06 often falls short in a gap this wide. DD-RSH-CAM, a hybrid whose exact exchange follows the crystal's screening in r²SCAN, puts the band edges 6.1 eV apart, by our DFT code and without spin–orbit coupling. In oxides that is often 0.5 eV or more too wide. With its edges in place of HSE06's, the same defects would give a p-type limit of 2.61 eV and an n-type limit of 1.56 eV. In our tests on four oxides and nitrides, published n-type limits lay within about 0.2 eV of DD-RSH-CAM's, and three p-type ones between the two hybrids'.", "The N vacancy (3+), the N vacancy (2+), the CN₂ vacancy (3+), O on Sm (3+), O on Sm (2+), O on C (4+), O on C (3+), N on Sm (4+), N on Sm (3+), Sm on N (6+) and Sm on N (5+) are left out, since each doesn't hold that charge here, and takes electrons from the valence band or from distant atoms. C on O (4−) and C on O (3−) are left out, since each doesn't hold that charge here, and gives electrons to the conduction band or to distant atoms. Whether a defect holds a charge was tested only in PBEsol or r²SCAN, so a state that is left out might be held with the Fermi level between r²SCAN's band edge and HSE06's. A hole or an electron in a wide orbital that is made of a band's own states is taken to move with that band's edge from r²SCAN to HSE06. The formation energies above include that change, which is 0.54 eV for the Sm vacancy (2−, spin 1/2)."]}, "run_times": {"this_property": ["Our DFT code, r²SCAN single point (7 atoms, 108 k-points): 4 s on 4 vCPUs (Intel Xeon).", "Our DFT code, HSE06 single point with band energies (7 atoms, 75 k-points, bands at 2 k-points): 15 s on 16 vCPUs (Intel Xeon).", "Our DFT code, r²SCAN single point with band energies (7 atoms, 243 k-points, bands at 4 k-points): 6 s on 4 vCPUs (Intel Xeon).", "Our DFT code, r²SCAN DFPT Γ-point phonons, permittivity and Born charges with their ground state (7 atoms, 108 k-points, 144-point k-mesh for the field's response in a reduced basis, 400-point k-mesh for the sum of the electric susceptibility): 2.1 min on 4 vCPUs (AMD EPYC).", "pydefect, finite-size charge corrections, 228 runs: 2 to 4 s each on 4 vCPUs, summing to 8.2 min.", "Our DFT code, r²SCAN DFPT permittivity and Born charges with their ground state (7 atoms, 108 k-points, 144-point k-mesh for the field's response in a reduced basis, 400-point k-mesh for the sum of the electric susceptibility): 72 s on 4 vCPUs (AMD EPYC).", "Our DFT code, RPA@r²SCAN dielectric matrix at one q-point with its ground state (7 atoms, 4 k-points, 942 empty bands, 150 eV screening cutoff): 7 s on 16 vCPUs (Intel Xeon).", "Our DFT code, DD-RSH-CAM single point (7 atoms, 75 k-points): 18 s on 16 vCPUs (Intel Xeon).", "Our DFT code, DD-RSH-CAM's screened stand-in single point with band energies (7 atoms, 75 k-points, bands at 2 k-points): 17 s on 16 vCPUs (AMD EPYC).", "Its runs, timed or not, include those on the perfect crystal, and any on an element, but not those behind its hull of competing phases."]}}